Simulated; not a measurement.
{"material": "amorphous Ge₂₅As₁₅Te₆₀", "nominal_atomic_percent": {"As": 15.0, "Ge": 25.0, "Te": 60.0}, "how_its_cells_were_made": "A learned potential (a NEP) cooled 6 melts of about 100 atoms (starting temperature 1200 K) at 0.7 K/ps, under 0.3 GPa, and another, PET-MAD, annealed them. VASP, in r²SCAN+rVV10 without spin, then relaxed each glass's atoms and volume at 0 K. The melts were cooled under a load, which was chosen to bring six trial glasses near their measured densities. So fast a quench leaves more disorder than a real glass has, and the composition may really crystallise or unmix.", "cell": "Number 3 of 6. One cell's values scatter about the glass's.", "atoms_in_the_cell": {"As": 14, "Ge": 24, "Te": 58}, "structure": {"method": "A learned potential's quench, last relaxed in r²SCAN+rVV10 by our DFT code.", "cubic_cell_side_angstrom": 14.651, "positions_angstrom": {"As": [[6.43, 1.7, 5.06], [1.35, 5.93, 7.67], [12.52, 10.4, 0.53], [2.18, 2.39, 1.18], [3.19, 13.64, 14.58], [9.31, 7.03, 4.67], [6.49, 2.96, 7.22], [10.01, 9.06, 5.94], [0.24, 9.89, 7.68], [12.29, 8.06, 14.44], [11.61, 13.45, 11.15], [1.86, 0.94, 13.74], [7.12, 8.49, 9.49], [4.05, 1.16, 2.17]], "Ge": [[4.82, 10.28, 13.49], [3.95, 8.89, 8.82], [14.22, 7.56, 8.26], [0.35, 3.05, 4.86], [7.93, 10.54, 6.16], [13.46, 12.86, 12.75], [13.21, 13.28, 7.28], [11.59, 2.1, 3.32], [0.9, 13.97, 7.97], [3.89, 1.95, 12.57], [8.02, 8.97, 11.78], [10.82, 12.52, 4.12], [2.79, 0.38, 5.02], [6.77, 11.83, 3.71], [7.12, 7.84, 3.84], [11.05, 4.72, 0.12], [2.17, 6.06, 9.97], [13.25, 5.81, 3.41], [13.06, 0.81, 10.99], [13.71, 5.72, 12.2], [11.77, 4.24, 12.47], [8.3, 5.96, 6.67], [4.93, 9.81, 1.32], [10.32, 4.3, 10.32]], "Te": [[5.94, 2.3, 0.77], [13.13, 2.13, 13.23], [13.01, 3.77, 1.59], [14.46, 7.66, 1.39], [7.04, 11.26, 12.59], [9.02, 1.8, 10.63], [9.24, 13.08, 6.09], [0.86, 4.14, 11.16], [7.43, 13.83, 1.98], [9.09, 3.47, 7.03], [4.23, 2.85, 4.23], [3.05, 12.0, 12.47], [4.63, 5.23, 10.29], [1.23, 5.3, 3.94], [10.56, 9.54, 11.96], [11.21, 0.28, 7.71], [5.92, 0.31, 12.78], [1.91, 8.59, 10.67], [4.96, 13.76, 10.39], [0.95, 6.11, 13.95], [4.58, 7.87, 12.44], [4.12, 11.65, 2.97], [14.08, 9.37, 5.19], [4.46, 4.12, 13.95], [2.72, 7.87, 6.6], [9.21, 3.4, 3.3], [5.69, 8.98, 5.69], [1.54, 1.82, 6.93], [12.6, 7.24, 6.17], [9.33, 7.3, 8.7], [1.29, 12.61, 1.47], [12.62, 11.01, 8.5], [4.03, 11.42, 7.88], [6.96, 14.57, 8.46], [14.08, 10.38, 13.04], [10.21, 11.3, 14.22], [7.51, 9.72, 1.96], [0.57, 13.9, 11.09], [3.72, 7.57, 2.07], [10.67, 9.99, 3.52], [12.51, 3.6, 5.44], [7.56, 10.98, 8.77], [5.96, 6.02, 2.36], [10.33, 7.01, 1.13], [12.95, 2.24, 8.85], [9.09, 3.12, 0.54], [7.99, 4.14, 11.77], [13.65, 13.94, 0.51], [4.01, 2.54, 9.99], [7.15, 7.13, 13.39], [10.2, 13.71, 1.81], [1.93, 12.26, 6.1], [9.67, 14.4, 12.6], [5.35, 14.17, 6.18], [13.31, 13.1, 4.64], [12.68, 7.27, 10.33], [5.78, 5.47, 6.45], [0.65, 1.11, 3.07]]}}, "density": {"method": "The volume that VASP's r²SCAN+rVV10 gave after the learned potential's quench.", "known_error": "It was about 4% under the measured density in 32 chalcogenide glasses and films.", "g_per_cm3": 5.38}, "thermal_conductivity": {"method": "Calculated by the harmonic theory of Allen and Feldman, in r²SCAN+rVV10 without spin, by our plane-wave PAW DFT code. That relaxed the cell's atoms again at its volume, to 0.003 eV/Å, and found its force constants by perturbation theory, at 300 eV and Γ. They were interpolated to 4×4×4 wavevectors. The long-ranged forces of the Born charges are left out in this cell, where the filled and empty levels at that k-point, which may be a defect's, lie within 0.5 eV, and the levels there are smeared by 0.05 eV. A mode's diffusivity sums its couplings to the others by the heat flux, and we gave that sum's delta function a Gaussian's standard deviation of 0.31 meV, which is four spacings of the lower half of the modes. The modes have Bose–Einstein statistics, and the structure is frozen at every temperature. Anharmonicity, the long free paths of sound waves, any electrons' heat and a film's interfaces are left out.", "known_error": "It usually reads low, and it failed its check on changes. For about 35 chalcogenide glasses and films at room temperature, it gave a median of about 0.75 of the measured value, and 0.6 to 1.15 for eight in ten. Most bulk selenides read about 0.7, as did Ge₂Sb₂Te₅, the best-measured film, while one laboratory's films and two Te-rich glasses mostly read high. It followed the changes among bulk Ge–Ga–Se glasses, but among like tellurides it did worse than assuming none. Other temperatures are unchecked, and many such glasses soften or crystallise below 600 K.", "at_300_k_w_per_m_k": 0.134, "along_x_y_and_z_at_300_k_w_per_m_k": [0.13, 0.136, 0.136], "by_temperature_w_per_m_k": {"100 K": 0.126, "150 K": 0.131, "200 K": 0.132, "250 K": 0.133, "300 K": 0.134, "400 K": 0.134, "500 K": 0.134, "600 K": 0.135}}, "run_times": ["r²SCAN+rVV10 relaxation, perturbation theory and Allen–Feldman sums in our DFT code (96 atoms): 1,056 s on 16 vCPUs (AMD EPYC)."]}